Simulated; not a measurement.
{"formula": "Ba3TaO6", "space_group": "C2/m", "property": "dielectric response", "method": {"name": "PBEsol perturbation theory, at 0 K", "program": "dft", "known_error": "In our tests of PBEsol on magnetic insulators, nearly all with a U, the electronic permittivity was typically 17% above the measured one (17 crystals, whose mean errors ran from 5 to 40%), and the static one typically 15% off, mostly too high, and at worst by about 43% (19, many measured at room temperature)."}, "notes": ["HSE06, or a U, can also open a gap in a crystal that is really a metal, and an insulator's response then doesn't apply to it.", "The remaining notes are on the crystal's structure and ground state.", "r²SCAN can give a metal moments that are too large, or that the real one lacks, and can choose the wrong order."], "caution": "Some of these results are doubtful; see the notes after them.", "values": {"static_permittivity": null, "electronic_permittivity": null, "ionic_permittivity": null, "refractive_index": null, "principal_refractive_indices": null, "birefringence": null, "reflectance_below_the_gap": null, "electronic_polarisability_Å3_per_formula_unit": null, "static_permittivity_tensor": null, "electronic_permittivity_tensor": null, "born_charges_e": null, "infrared_active_frequencies_cm-1": null, "permittivity_that_each_adds": null, "other_optical_frequencies_cm-1": null, "highest_polar_longitudinal_frequency_cm-1": null}, "structure": {"cell": {"a": 10.619, "b": 6.17, "c": 6.361, "beta": 122.88}, "sites": [["Ba", "2a", 0, 0, 0], ["Ba", "4i", 0.2412, 0, 0.7218], ["Ta", "2d", 0, 0.5, 0.5], ["O", "4i", 0.2928, 0, 0.1888], ["O", "8j", 0.064, 0.2738, 0.3538]], "relaxed_in": "r²SCAN", "starting_structure": "a calculated one from the Alexandria database"}, "ground_state": {"method": "r²SCAN", "program": "dft", "energy_above_hull_meV_per_atom": 104, "magnetic_order": "ferromagnetic", "kind_of_order_is_decided_in_this_method": false}, "notes_on_the_results": {"notes": ["No permittivity is given. In r²SCAN the gap is under 0.3 eV, so the crystal was relaxed again in PBEsol. These results are for that crystal, and the structure that is given is the one from which it began. The new cell is 2.6% smaller. In PBEsol the crystal has no gap, so it screens a steady field completely.", "The crystal has no gap in r²SCAN, and a separate run found one of 0.37 eV in HSE06. That gap is without spin–orbit coupling, which could narrow or close it.", "The remaining notes are on the crystal's structure and ground state.", "The magnetic order is undecided, since the lowest states are too close to rank with confidence.", "The crystal's carriers and moments are those of holes in its anions' p bands. A functional without exact exchange spreads such holes too far, and so can a hybrid on the same symmetric structure. A real crystal would probably trap them, on single anions or in bonds between two, and not be a magnetic metal."]}, "run_times": {"this_property": ["PBEsol single point (10 atoms, 48 k-points, spin-polarised): 9 s on 4 vCPUs (AMD EPYC).", "PBEsol single point (10 atoms, 8×8×8 k-mesh, spin-polarised): 12 s on 16 vCPUs (AMD EPYC).", "PBEsol relaxation (10 atoms, 6×6×6 k-mesh, spin-polarised, 5 steps): 13 s on 16 vCPUs (AMD EPYC).", "PBEsol single point with band energies, 3 runs (10 atoms, 8×8×8 k-mesh, spin-polarised): from 19 s (bands at 22 k-points) to 22 s (bands at 364 k-points) on 16 vCPUs (AMD EPYC), summing to 60 s.", "Together these used 23 vCPU-minutes."]}}